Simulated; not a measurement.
{"formula": "Sr3MgCoO6", "space_group": "C2/c", "property": "refractive index and optical absorption", "method": {"name": "r²SCAN+U by independent particles, moved to HSE06's gap, without excitons, local fields, phonons or spin–orbit coupling", "program": "dft", "known_error": "We have no test on magnets, and in our tests on 54 other crystals with direct gaps over 1.2 eV, it missed the refractive index measured below the gap by 3% on average."}, "notes": ["In a magnet one shift for all transitions is crude, and those within an ion's own shell, which colour many such crystals, are missing.", "The onsets share the error of HSE06's gap. In our tests on 44 magnetic insulators of 3d metals, HSE06 missed the measured gap, mostly an edge of absorption, by 0.7 eV on average, and was usually too wide.", "Coordinates of k are in the reciprocal axes of the conventional cell.", "The remaining notes are on the crystal's structure and ground state.", "The crystal's structure is within 0.1 Å of space group R-3c.", "In our tests on oxides, the gap in r²SCAN with a U missed measured ones by 0.5 eV on average, and was about as often too wide as too narrow.", "r²SCAN+U can choose the wrong magnetic order, or give one to a crystal that really has none.", "With a U, an order of the d orbitals can distort a crystal far more than it really does."], "caution": "The crystal's structure or ground state is in some doubt; see the notes after the results.", "values": {"refractive_index_at_long_wavelengths": 2.08, "electronic_permittivity": 4.34, "refractive_index_at_589_nm": 2.19, "refractive_index_at_589_nm_by_polarisation": {"at 26° from c": 2.15, "along b": 2.17, "at 30° from a": 2.24}, "birefringence_at_long_wavelengths": 0.07, "birefringence_at_589_nm": 0.091, "abbe_number": 12, "onset_of_direct_absorption_at_1_per_μm_eV": 3.25, "onset_above_band_gap_eV": 0.18, "onset_of_direct_absorption_at_10_per_μm_eV": 3.53, "direct_absorption_at_589_nm_per_μm": 0, "efficiency_of_an_ideal_solar_cell_0.5_μm_thick_by_direct_absorption_percent": 2.4}, "structure": {"cell": {"a": 9.005, "b": 9.539, "c": 6.595, "beta": 94.61}, "sites": [["Sr", "4e", 0, 0.1153, 0.25], ["Sr", "8f", 0.1832, 0.4325, 0.3844], ["Mg", "4e", 0, 0.7488, 0.25], ["Co", "4c", 0.25, 0.25, 0], ["O", "8f", 0.0681, 0.3442, 0.038], ["O", "8f", 0.13, 0.0935, 0.9116], ["O", "8f", 0.223, 0.3138, 0.722]], "relaxed_in": "r²SCAN+U (U = 2.3 eV on Co)", "starting_structure": "a guess, made by putting other elements into another crystal's structure, and relaxing or resizing it with learned potentials"}, "ground_state": {"method": "r²SCAN+U", "program": "dft", "energy_above_hull_meV_per_atom": 0, "magnetic_order": "ferromagnetic", "kind_of_order_is_decided_in_this_method": false}, "notes_on_the_results": {"notes": ["Every transition is moved up by 1.16 eV, which makes the least direct gap 3.20 eV, as in HSE06. The band gap in HSE06 is 3.06 eV, and without a phonon or the flip of a spin nothing is absorbed between the two.", "The transition across r²SCAN+U's least direct gap, at a point near k = (0.4, 0.24, 0.47), is forbidden or nearly so: its Kane energy 2|p|²/m is under 0.01 eV. The first transition at that point whose mean Kane energy is 1 eV or more lies 2.72 eV higher.", "The polarisations' onsets lie close together: their spread, from where one reaches 1 per μm to where all do, is 0.07 eV.", "Up to 10 eV, the mean ε₂, smoothed, has peaks of 4.8 at 4.0 eV, 3.1 at 6.0 eV and 3.0 at 6.8 eV.", "Sunlight (AM1.5G) offers 1.5 mA/cm² above the band gap of 3.06 eV, of which a film 500 nm thick on a mirror, with no reflection at its front, absorbs 1.0 by direct transitions. With only the radiative loss of a perfect absorber with that gap, a film's efficiency would be 2.4%.", "The remaining notes are on the crystal's structure and ground state.", "The crystal's relaxation began in space group R-3c with 22 atoms in the primitive cell, and didn't keep that symmetry.", "The magnetic order is undecided, since the lowest states are too close to rank with confidence.", "The gap depends on the order: in r²SCAN+U and on the same k-points, another state, with opposed spins and no net moment, has a gap that is 0.15 eV wider."]}, "run_times": {"this_property": ["HSE06 single point with band energies (22 atoms, 30 k-points, bands at 7 k-points, spin-polarised): 1.9 min on 16 vCPUs (AMD EPYC).", "r²SCAN+U single point with independent-particle optics, 2 runs (22 atoms, 128 k-points, spin-polarised): 93 s (1 k-point for the optics, 71 empty bands) and 16 min (103 empty bands) on 16 vCPUs (AMD EPYC).", "Together these used 5.3 vCPU-hours."]}}